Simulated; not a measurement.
{"formula": "Nd3CoGaS7", "space_group": "P6_3", "property": "spontaneous polarisation and its reversal", "method": {"name": "r²SCAN, by the Berry phase along a path from a relaxed non-polar structure, at 0 K", "program": "Our DFT code, with our own scripts for that structure, the path, the branch and the barrier", "known_error": "The error of these figures isn't known, since our tests against measurement counted no such run."}, "notes": ["Of six far references that were found, DFT was given only the two that a learned potential, PET-OMat, chose after relaxing each itself. No value here is the potential's.", "References were sought only in the cell of the crystal's magnetic order. An antipolar order that needs a larger cell wasn't tried, and could lie far lower, even below the crystal.", "The search can miss a real ferroelectric, as in our tests it did NaNO₂, which reverses by turning its groups.", "The remaining notes are on the crystal's structure and ground state.", "Nd is calculated as trivalent, with its 4f electrons held in the core, so their moment and levels are left out. Its PAW file is pslibrary's, regenerated with an added f projector that was set by agreement with VASP.", "r²SCAN can choose the wrong magnetic order, or give one to a crystal that really has none."], "caution": "Some of these results are doubtful; see the notes after them.", "structure": {"cell": {"a": 9.908, "c": 6.2}, "sites": [["Nd", "6c", 0.1545, 0.3762, 0], ["Co", "2a", 0, 0, 0.1854], ["Ga", "2b", "1/3", "2/3", 0.5765], ["S", "2b", "1/3", "2/3", 0.2148], ["S", "6c", 0.0972, 0.2301, 0.4192], ["S", "6c", 0.0922, 0.5697, 0.7244]], "relaxed_in": "r²SCAN", "starting_structure": "a calculated one from the Materials Project"}, "values": {"spontaneous_polarisation_μC_per_cm2": null, "switching_barrier_upper_bound_meV_per_atom": null, "polar_well_depth_upper_bound_meV_per_atom": null, "ideal_switching_field_upper_bound_MV_per_cm": null}, "ground_state": {"method": "r²SCAN", "program": "our DFT code", "energy_above_hull_meV_per_atom": 11, "magnetic_order_without_4f_moments": "antiferromagnetic", "kind_of_order_is_decided_in_this_method": false}, "notes_on_the_results": {"notes": ["This run failed a check, so its figures are only in these notes, as calculated, and aren't given as values. The route that was found is so long and so high that it says little of the crystal's own polarisation.", "The polarisation came out as 33.5 μC/cm², along +c. The polarisation is the change from the reference, a non-polar structure halfway to the reversed crystal, on the one branch that the Berry phase follows over 11 points of a path from there to the crystal, which are interpolated and not relaxed. It is the charge that this route carries, and one that moves other atoms, or turns whole molecules, can give another size or the opposite sign.", "Relaxed with its symmetry held, the reference has space group P-1, and came out 210 meV per atom above the crystal.", "With its own axes and origin, it has a = 6.476 Å, b = 9.509 Å, c = 9.698 Å, alpha = 62.31°, beta = 88.79° and gamma = 84.94°, with Nd at 2i (0.18, 0.7914, 0.8023), Nd at 2i (0.3008, 0.8205, 0.396), Nd at 2i (0.3015, 0.3677, 0.8173), Co at 1a (0, 0, 0), Co at 1d (0.5, 0, 0), Ga at 2i (0.2482, 0.4408, 0.2286), S at 1b (0, 0, 0.5), S at 1c (0, 0.5, 0), S at 1e (0.5, 0.5, 0), S at 1h (0.5, 0.5, 0.5), S at 2i (0.0371, 0.6099, 0.6194), S at 2i (0.2151, 0.103, 0.1099), S at 2i (0.2495, 0.7292, 0.1406), S at 2i (0.287, 0.0934, 0.776) and S at 2i (0.4569, 0.208, 0.3597).", "From the reference to the crystal, the crystal's sites move along the polarisation by Nd +0.31, Co −0.09, Ga +0.79, S1 +0.08, S2 −0.19 and S3 +0.16 Å, measured from the mean of the S atoms. The largest shift in any direction is 1.49 Å, of Ga.", "Barrier to reversal: 210 meV per atom, since the reference is the top of the path. Another route could be easier.", "Ideal switching field: 107 MV/cm, from the path's steepest slope of the energy against the polarisation, with the whole crystal turning over at once. Real crystals switch at far lower fields, by moving the walls between domains, if they don't break down first.", "The path has a gap at every point that was calculated, and the reference's is 0.49 eV.", "Another reference, in space group P-1, lies 210 meV per atom above the crystal. Its unrelaxed path's barrier is 210 meV per atom. It gives the same polarisation.", "The search found only far references, which take a large shear, or a shift of over 1.2 Å for some atom or 0.56 Å as a root mean square. A real crystal may well not switch by so long a route.", "The remaining notes are on the crystal's structure and ground state.", "In its magnetic order, a distortion shifts atoms by up to 0.02 Å, which is averaged out in the structure that is given.", "Without a U, the gap in r²SCAN of a compound with moments on an open d shell can be several times too narrow."]}, "run_times": {"this_property": ["The learned potential PET-OMat, screening of polarisation-switching paths (48 atoms, 6 paths): 38 s on 4 vCPUs (Intel Xeon).", "Our DFT code, r²SCAN relaxation, 4 runs (48 atoms, spin-polarised): from 55 s (20 k-points, 2 steps) to 2.3 min (20 k-points, 12 steps) on 16 vCPUs (AMD EPYC), summing to 6.4 min.", "Our DFT code, r²SCAN single point, 2 runs (48 atoms, 40 k-points, spin-polarised): 86 to 93 s each on 16 vCPUs (AMD EPYC).", "Our DFT code, r²SCAN single point with band energies, 5 runs (48 atoms, 40 k-points, spin-polarised): from 90 s (bands at 15 k-points) to 3.0 min (bands at 83 k-points) on 16 vCPUs (AMD EPYC), summing to 12 min.", "Our DFT code, r²SCAN single point with Berry-phase polarisation, 21 runs (48 atoms, 24 k-points, spin-polarised): 56 s to 1.9 min each on 16 vCPUs (AMD EPYC), summing to 28 min.", "Together these used 13 vCPU-hours."]}}